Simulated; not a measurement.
{"formula": "ZnAl10O16", "space_group": "R3m", "property": "infrared spectrum", "method": {"name": "r²SCAN, from the harmonic vibrations at Γ and the Born charges", "program": "dft", "known_error": "In our tests of r²SCAN on 200 measured infrared and Raman lines of 41 crystals, half of the frequencies were within 1.6% and nine in ten within 7%, soft ones worst, but no intensity was compared with a measurement."}, "notes": ["By symmetry, the optical modes are 20A1 + 26E, seen in both Raman and infrared spectra; and 6A2, seen in neither.", "Only a few kinds of bond are examined in naming a mode's motion, so it may also stretch others.", "The lines are at their harmonic, transverse frequencies. Stability away from Γ wasn't calculated. Intensities are areas, averaged over directions and for a mole of the formula as it's written. A relative one has the largest as 100, and is null where symmetry forbids the line. Brackets give the direction of the field that is absorbed. Only the main shares of the kinetic energy are given.", "The remaining notes are on the crystal's structure and ground state.", "The gap in r²SCAN is typically 20 to 30% too narrow, by our tests."], "values": {"infrared_active_lines": 46, "strongest_line_cm-1": 490, "its_intensity_km_per_mol": 4689, "total_intensity_km_per_mol": 20429, "highest_polar_longitudinal_frequency_cm-1": 927, "lines": [{"frequency_cm-1": 138, "symmetry": "E (⊥ c)", "relative_intensity": 0, "raman_active": true, "kinetic_energy": "Al 46%, O 40%"}, {"frequency_cm-1": 187, "symmetry": "A1 (∥ c)", "relative_intensity": 2, "raman_active": true, "kinetic_energy": "Zn 80%"}, {"frequency_cm-1": 197, "symmetry": "E (⊥ c)", "relative_intensity": 0, "raman_active": true, "kinetic_energy": "Zn 50%, Al 27%, O 23%"}, {"frequency_cm-1": 232, "symmetry": "A2", "relative_intensity": null, "raman_active": false, "kinetic_energy": "Al 67%, O 33%"}, {"frequency_cm-1": 244, "symmetry": "E (⊥ c)", "relative_intensity": 4, "raman_active": true, "kinetic_energy": "Al 58%, O 30%"}, {"frequency_cm-1": 259, "symmetry": "E (⊥ c)", "relative_intensity": 0, "raman_active": true, "kinetic_energy": "Al 60%, O 39%"}, {"frequency_cm-1": 271, "symmetry": "A2", "relative_intensity": null, "raman_active": false, "kinetic_energy": "Al 72%, O 28%"}, {"frequency_cm-1": 284, "symmetry": "A1 (∥ c)", "relative_intensity": 2, "raman_active": true, "kinetic_energy": "O 51%, Al 47%"}, {"frequency_cm-1": 293, "symmetry": "E (⊥ c)", "relative_intensity": 0, "raman_active": true, "kinetic_energy": "Al 61%, O 37%"}, {"frequency_cm-1": 305, "symmetry": "E (⊥ c)", "relative_intensity": 4, "raman_active": true, "kinetic_energy": "Al 55%, O 45%"}, {"frequency_cm-1": 325, "symmetry": "E (⊥ c)", "relative_intensity": 0, "raman_active": true, "kinetic_energy": "Al 56%, O 44%"}, {"frequency_cm-1": 341, "symmetry": "A1 (∥ c)", "relative_intensity": 5, "raman_active": true, "kinetic_energy": "Al 59%, O 40%"}, {"frequency_cm-1": 342, "symmetry": "E (⊥ c)", "relative_intensity": 0, "raman_active": true, "kinetic_energy": "Al 51%, O 49%"}, {"frequency_cm-1": 345, "symmetry": "A2", "relative_intensity": null, "raman_active": false, "kinetic_energy": "O 94%"}, {"frequency_cm-1": 359, "symmetry": "A1 (∥ c)", "relative_intensity": 0, "raman_active": true, "kinetic_energy": "Al 71%, O 29%"}, {"frequency_cm-1": 369, "symmetry": "E (⊥ c)", "relative_intensity": 0, "raman_active": true, "kinetic_energy": "O 62%, Al 38%"}, {"frequency_cm-1": 393, "symmetry": "A1 (∥ c)", "relative_intensity": 17, "raman_active": true, "kinetic_energy": "Al 56%, O 43%"}, {"frequency_cm-1": 393, "symmetry": "A2", "relative_intensity": null, "raman_active": false, "kinetic_energy": "O 99%"}, {"frequency_cm-1": 396, "symmetry": "E (⊥ c)", "relative_intensity": 8, "raman_active": true, "kinetic_energy": "O 89%"}, {"frequency_cm-1": 427, "symmetry": "E (⊥ c)", "relative_intensity": 7, "raman_active": true, "kinetic_energy": "O 68%, Al 31%"}, {"frequency_cm-1": 433, "symmetry": "A1 (∥ c)", "relative_intensity": 18, "raman_active": true, "kinetic_energy": "O 60%, Al 40%"}, {"frequency_cm-1": 441, "symmetry": "E (⊥ c)", "relative_intensity": 0, "raman_active": true, "kinetic_energy": "Al 53%, O 44%"}, {"frequency_cm-1": 461, "symmetry": "E (⊥ c)", "relative_intensity": 30, "raman_active": true, "kinetic_energy": "O 73%, Al 27%", "motion": "stretches Al–O"}, {"frequency_cm-1": 476, "symmetry": "E (⊥ c)", "relative_intensity": 0, "raman_active": true, "kinetic_energy": "O 88%"}, {"frequency_cm-1": 490, "symmetry": "E (⊥ c)", "relative_intensity": 100, "raman_active": true, "kinetic_energy": "O 63%, Al 36%", "motion": "stretches Al–O"}, {"frequency_cm-1": 520, "symmetry": "A1 (∥ c)", "relative_intensity": 4, "raman_active": true, "kinetic_energy": "O 75%, Al 25%"}, {"frequency_cm-1": 529, "symmetry": "E (⊥ c)", "relative_intensity": 17, "raman_active": true, "kinetic_energy": "O 80%, Al 19%", "motion": "stretches Al–O"}, {"frequency_cm-1": 534, "symmetry": "A1 (∥ c)", "relative_intensity": 26, "raman_active": true, "kinetic_energy": "O 57%, Al 42%", "motion": "stretches Al–O"}, {"frequency_cm-1": 553, "symmetry": "E (⊥ c)", "relative_intensity": 19, "raman_active": true, "kinetic_energy": "O 58%, Al 41%", "motion": "stretches Al–O"}, {"frequency_cm-1": 554, "symmetry": "A2", "relative_intensity": null, "raman_active": false, "kinetic_energy": "O 73%, Al 27%", "motion": "stretches Al–O"}, {"frequency_cm-1": 559, "symmetry": "E (⊥ c)", "relative_intensity": 0, "raman_active": true, "kinetic_energy": "O 62%, Al 38%"}, {"frequency_cm-1": 568, "symmetry": "A2", "relative_intensity": null, "raman_active": false, "kinetic_energy": "O 74%, Al 26%", "motion": "stretches Al–O"}, {"frequency_cm-1": 582, "symmetry": "A1 (∥ c)", "relative_intensity": 15, "raman_active": true, "kinetic_energy": "O 58%, Al 40%"}, {"frequency_cm-1": 584, "symmetry": "E (⊥ c)", "relative_intensity": 0, "raman_active": true, "kinetic_energy": "O 55%, Al 44%", "motion": "stretches Al–O"}, {"frequency_cm-1": 596, "symmetry": "A1 (∥ c)", "relative_intensity": 3, "raman_active": true, "kinetic_energy": "Al 70%, O 30%", "motion": "stretches Al–O"}, {"frequency_cm-1": 617, "symmetry": "E (⊥ c)", "relative_intensity": 19, "raman_active": true, "kinetic_energy": "O 80%, Al 20%", "motion": "stretches Al–O"}, {"frequency_cm-1": 619, "symmetry": "A1 (∥ c)", "relative_intensity": 2, "raman_active": true, "kinetic_energy": "Al 58%, O 42%", "motion": "stretches Al–O"}, {"frequency_cm-1": 622, "symmetry": "E (⊥ c)", "relative_intensity": 16, "raman_active": true, "kinetic_energy": "Al 56%, O 44%", "motion": "stretches Al–O"}, {"frequency_cm-1": 644, "symmetry": "E (⊥ c)", "relative_intensity": 25, "raman_active": true, "kinetic_energy": "O 90%"}, {"frequency_cm-1": 651, "symmetry": "A1 (∥ c)", "relative_intensity": 17, "raman_active": true, "kinetic_energy": "O 51%, Al 49%", "motion": "stretches Al–O"}, {"frequency_cm-1": 666, "symmetry": "A1 (∥ c)", "relative_intensity": 3, "raman_active": true, "kinetic_energy": "Al 71%, O 29%", "motion": "stretches Al–O"}, {"frequency_cm-1": 669, "symmetry": "E (⊥ c)", "relative_intensity": 0, "raman_active": true, "kinetic_energy": "O 74%, Al 25%"}, {"frequency_cm-1": 677, "symmetry": "A1 (∥ c)", "relative_intensity": 17, "raman_active": true, "kinetic_energy": "O 81%, Al 19%", "motion": "stretches Al–O"}, {"frequency_cm-1": 683, "symmetry": "E (⊥ c)", "relative_intensity": 6, "raman_active": true, "kinetic_energy": "O 71%, Al 29%", "motion": "stretches Al–O"}, {"frequency_cm-1": 743, "symmetry": "A1 (∥ c)", "relative_intensity": 0, "raman_active": true, "kinetic_energy": "O 90%", "motion": "stretches Al–O"}, {"frequency_cm-1": 772, "symmetry": "A1 (∥ c)", "relative_intensity": 1, "raman_active": true, "kinetic_energy": "O 86%", "motion": "stretches Al–O"}, {"frequency_cm-1": 779, "symmetry": "E (⊥ c)", "relative_intensity": 22, "raman_active": true, "kinetic_energy": "O 73%, Al 27%", "motion": "stretches Al–O"}, {"frequency_cm-1": 781, "symmetry": "A1 (∥ c)", "relative_intensity": 0, "raman_active": true, "kinetic_energy": "O 76%, Al 24%", "motion": "stretches Al–O"}, {"frequency_cm-1": 815, "symmetry": "E (⊥ c)", "relative_intensity": 18, "raman_active": true, "kinetic_energy": "O 76%, Al 24%", "motion": "stretches Al–O"}, {"frequency_cm-1": 818, "symmetry": "A1 (∥ c)", "relative_intensity": 1, "raman_active": true, "kinetic_energy": "O 92%"}, {"frequency_cm-1": 874, "symmetry": "A1 (∥ c)", "relative_intensity": 3, "raman_active": true, "kinetic_energy": "O 76%, Al 24%", "motion": "stretches Al–O"}, {"frequency_cm-1": 891, "symmetry": "A1 (∥ c)", "relative_intensity": 2, "raman_active": true, "kinetic_energy": "O 81%, Al 19%", "motion": "stretches Al–O"}]}, "structure": {"cell": {"a": 5.656, "c": 27.116}, "sites": [["Zn", "3a", 0, 0, 0.0002], ["Al", "3a", 0, 0, 0.1185], ["Al", "3a", 0, 0, 0.3118], ["Al", "3a", 0, 0, 0.5001], ["Al", "3a", 0, 0, 0.6213], ["Al", "9b", 0.1615, 0.8385, 0.8895], ["Al", "9b", 0.1686, 0.8314, 0.3968], ["O", "3a", 0, 0, 0.1874], ["O", "3a", 0, 0, 0.4344], ["O", "3a", 0, 0, 0.6878], ["O", "3a", 0, 0, 0.9273], ["O", "9b", 0.1542, 0.8458, 0.2676], ["O", "9b", 0.165, 0.835, 0.7629], ["O", "9b", 0.166, 0.834, 0.5237], ["O", "9b", 0.1875, 0.8125, 0.0217]], "relaxed_in": "r²SCAN", "starting_structure": "a calculated one from the Materials Project"}, "ground_state": {"method": "r²SCAN", "program": "dft", "energy_above_hull_meV_per_atom": 29, "magnetic_order": "none"}, "notes_on_the_results": {"notes": ["The Born charges, as means over directions and each element's atoms, are 2.05 for Zn, 2.89 for Al and −1.93 for O. A line's dipole needn't follow from the mean Born charges, since their principal values run from −2.35 to −1.43 for O."]}, "run_times": {"this_property": ["r²SCAN DFPT Γ-point phonons, permittivity and Born charges with their ground state (27 atoms, 32 k-points, further k-points of its own for the field's response): 43 s on 16 vCPUs (AMD EPYC)."]}}